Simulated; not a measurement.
{"formula": "CuZn2AlS4", "space_group": "I-42m", "property": "point defect", "of": {"defect": "Mg on Al's site"}, "method": {"name": "HSE06 supercell at one k-point, with the atoms held where r²SCAN left them after a search in PBEsol, and corrected for its size", "program": "VASP 6.6.1, with our DFT code for the band gap and the permittivities, and pydefect 0.10.1 for the correction", "known_error": "Only two deep acceptors' levels were checked, which were 0.06 and 0.13 eV deeper than measured; it binds localised holes less deeply than our study in r²SCAN, by up to 2 eV in the widest gaps."}, "notes": ["Charges from +1 to −1 were calculated, in a supercell of 48 atoms whose images lie 10.0 Å apart. There, at one mean-value k-point, away from Γ, VASP relaxed six defect structures with PBEsol, and then, with r²SCAN, the best at each charge that the defect held. A relaxation stops, often at its first step in the second functional, once it is predicted to gain under 4 meV more in the first or 8 meV in the second, and that gain is counted. One that runs out of steps may have up to 50 meV left. The size correction (after Kumagai and Oba) uses a static permittivity of 8.3.", "Only the nearest neighbours are listed, so longer bonds may be left out.", "The remaining notes are on the crystal's structure and ground state.", "r²SCAN puts Cu's and Ag's filled d levels too high, so such a compound's gap is typically 0.6 to 1.1 eV too narrow, and can close."], "caution": "Some of these results are doubtful; see the notes after them.", "values": {"host_band_gap_eV": 3.08, "stable_charges": [0, -1], "further_charges_may_be_stable": true, "transition_levels": [{"charges": "0/-1", "above_valence_band_eV": null, "below_conduction_band_eV": null}]}, "structure": {"cell": {"a": 5.343, "c": 10.63}, "sites": [["Cu", "2a", 0, 0, 0], ["Zn", "4d", 0, 0.5, 0.25], ["Al", "2b", 0, 0, 0.5], ["S", "8i", 0.2463, 0.2463, 0.3786]], "relaxed_in": "r²SCAN", "starting_structure": "a calculated one, made by putting other elements into a structure from the Materials Project or the Crystallography Open Database and relaxing it with the learned potential PET-OMat"}, "ground_state": {"method": "r²SCAN", "program": "our DFT code", "energy_above_hull_meV_per_atom": 1, "magnetic_order": "none"}, "notes_on_the_results": {"notes": ["VASP then ran HSE06 on three of the defect's structures and on the perfect cell, with the atoms held. Those are the states that were stable in r²SCAN or might become so, and the hybrid hasn't tested any other charge. The valence-band top is the perfect cell's highest level, moved by r²SCAN's step from its k-point to the true top, and the gap of 3.1 eV is HSE06's by our DFT code.", "A carrier is widely spread in the hybrid. In so small a cell its exchange with itself and the size correction then make its level too deep, so that isn't settled. In our tests such acceptors came out 0.15 to 0.35 eV deeper than measured.", "As the Fermi level rises through the gap, the defect's charge goes from 0 to −1. (0/−1) isn't settled, and came out 0.38 eV above the valence-band top and 2.70 eV below the conduction-band bottom. No positive state was found to be stable in the gap (but no starting structure put a second hole into the first one's distortion).", "Counting from the valence-band top, the study from r²SCAN's energies, in the same gap, has (0/−1) at 0.52 eV. That study's energy at a charge of 0 isn't plain r²SCAN's, whose self-interaction tends to spread a carrier. The trapped hole's energy is taken from its orbital, as calculated in the same structure without that carrier.", "At a charge of −1, it has 4 S at 2.39 Å, where Al had 4 S at 2.26 Å. At a charge of 0, with one unpaired electron and 46% of the atoms' spin on two Cu, it has 4 S at 2.38 to 2.42 Å, where Al had 4 S at 2.26 Å.", "At a charge of 0 a carrier has a wide orbital, which in so small a cell gains up to 0.14 eV too much by exchange with itself, so it may be bound that much less. With self-interaction taken out, the study in r²SCAN traps a hole 0.52 eV from the valence-band top, at a charge of 0. Methods can differ by half an eV or more on such a carrier, even on one structure.", "HSE06 often makes so wide a gap too narrow, by a few tenths of an eV or, in the widest, by over 2 eV, so levels may lie further from one edge or both than is given, and one just inside the true gap may be missed."]}, "run_times": {"this_property": ["Our DFT code, r²SCAN single point (8 atoms, 75 k-points): 4 s on 4 vCPUs (AMD EPYC).", "Our DFT code, HSE06 single point (8 atoms, 75 k-points): 24 s on 16 vCPUs (AMD EPYC).", "Our DFT code, r²SCAN single point with band energies (8 atoms, 147 k-points, bands at 4 k-points): 7 s on 4 vCPUs (AMD EPYC).", "Our DFT code, r²SCAN DFPT Γ-point phonons, permittivity and Born charges with their ground state (8 atoms, 5×5×5 k-mesh, further k-points of its own for the field's response): 45 s on 4 vCPUs (AMD EPYC 9R45).", "pydefect, finite-size charge corrections, 11 runs: 2 to 3 s each on 4 vCPUs (AMD EPYC), summing to 30 s.", "Its runs, timed or not, include those on the perfect crystal, and the semilocal search for the defect's structures."]}}